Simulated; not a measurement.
{"material": "amorphous Ga₂O₃", "defect": "I in place of O", "method": "These results are calculated by density functional theory, in the hybrid HSE06 unless a key names another functional. The film is modelled by 6 periodic cells, with no surface, which were chosen from 8 for a low energy and a wide gap. First the learned potential PET-MAD-S 1.6 quenched them from the melt at about 50 K/ps, with springs to keep hot anions from pairing. r²SCAN then aged each by keeping whichever of over 100 local disturbances lowered it, and r²SCAN+rVV10 relaxed it to zero stress. Plain r²SCAN then relaxed its atoms once more. Each site is a random O atom of a cell. The film only relaxes about the defect, and isn't melted or annealed with it, so an impurity that was there during growth may be bonded otherwise. Our plane-wave PAW DFT code relaxed each charge at fixed volume and spin, first in r²SCAN (500 eV) from distorted starts and from the neighbouring charges' structures, and then in HSE06 (450 eV) from the best of those, at the k-point (¼, ¼, ¼), with Γ too for the band edges. Spin–orbit coupling and zero-point motion are left out. Charged cells have Kumagai and Oba's correction, and vertical levels that of Gake et al., both in our own code, with the film's dielectric constants from perturbation theory in r²SCAN, at Γ in one to three of its cells.", "known_error": "In our tests, mostly on vacancies, H and main-group guests in oxides and nitrides, a site's thermodynamic level in HSE06 moved by 0.05 eV in VASP at the same structures (root mean square), by 0.2 in a cell four times as large, and by 0.2 with 60% more starts, which moved a mean of six sites by 0.1. Most hardly moved, and a few by 1 eV or more. Those starts moved HSE06's vertical levels by 0.4 eV, and formation energies in both HSE06 and r²SCAN by 0.2, apart from two sites in Si₃N₄. Where we compared them, HSE06's gaps of such cells lay from about 1.5 eV under measured ones (SiO₂ and AlN) to about 1 over (Nb₂O₅), so whether a level near an edge is in a real film's gap isn't settled.", "check_against_measurements": "In HSE06, eleven vertical levels in amorphous oxides were 0.9 eV from measured absorption, photoemission and detrapping energies (root mean square), which misses our bar of 0.6, though an absorption also has the attraction that these leave out. The error in a change was 1.2 eV, against 2.1 for predicting none. HSE06's thermodynamic levels in two silicate glasses failed against redox potentials in melts: under 80% of pairs were in order, and changes were worse than predicting none. A melt compensates each charge and these cells don't, and the errors follow the defect's charge, by about 1 eV for each unit.", "warnings": [], "definitions": "A level is the Fermi level at which two relaxed charges are equal in energy, whatever barrier lies between them. A vertical level keeps the atoms of its first charge, and has no attraction between electron and hole. Each method's edges are its own highest filled and lowest empty levels of the same cell with nothing added. They can be tail states, and they and the film's own traps can lie on the miscoordinated atoms that a fast quench leaves. U is the level at which a charge gains an electron less that at which it loses one. It is given only at sites where every carrier is on or beside the defect, so its mean needn't be the difference of the mean levels. A carrier counts as spread if under about half of it lies in a sphere of 15 atoms' volume. So small a cell can't hold a shallow, hydrogen-like state. A state with no unpaired electron is spin-restricted. Each method has its own state of each charge, which is the lowest that it found, except that one with a spread carrier has to be 0.7 eV lower to count, and one with a carrier trapped elsewhere 0.5 eV. Charges that weren't tried can be lower, as the film itself can trap further carriers. A bond is any contact within 0.45 Å of the covalent radii's sum that no third atom bridges at over 80°. Formation energies have the Fermi level at the method's own valence edge, and exchange atoms with solid I₂ and O₂ molecules. They leave out what the glass itself gained, where undoing the defect shows a gain. An atom's spin or share is that in its Voronoi cell.", "charges_tried": ["+1", "0", "−1"], "site": "2 of 6", "place_angstrom": [0.0, 9.32, 3.41], "bonds_of_the_O_that_was_there_in_r2scan": "Ga at 1.82, Ga at 1.87, Ga at 1.90 Å", "the_host_cells_atoms_by_number_of_bonds_in_r2scan": {"Ga": {"4": 19, "5": 19, "6": 4}, "O": {"2": 2, "3": 53, "4": 8}}, "structure_before_relaxing_made_from_the_r2scan_host": {"lattice_angstrom": [[10.772, 0.074, 0.26], [0.074, 10.744, 0.221], [0.26, 0.223, 10.659]], "positions_angstrom": {"Ga1": [8.66, 9.15, 8.93], "Ga2": [5.09, 0.14, 0.2], "Ga3": [2.61, 4.61, 4.23], "Ga4": [6.27, 3.37, 10.54], "Ga5": [1.39, 2.46, 10.1], "Ga6": [2.58, 6.67, 6.36], "Ga7": [7.23, 2.0, 4.93], "Ga8": [5.84, 1.56, 8.2], "Ga9": [10.03, 5.46, 1.34], "Ga10": [8.7, 2.37, 1.81], "Ga11": [0.92, 3.1, 2.36], "Ga12": [4.63, 1.23, 5.63], "Ga13": [4.9, 5.85, 9.79], "Ga14": [5.24, 5.26, 2.27], "Ga15": [0.95, 8.96, 5.02], "Ga16": [7.4, 4.46, 7.57], "Ga17": [3.65, 9.39, 5.98], "Ga18": [5.76, 6.94, 7.0], "Ga19": [5.61, 9.08, 8.8], "Ga20": [10.11, 10.98, 7.26], "Ga21": [9.74, 5.95, 9.29], "Ga22": [10.93, 10.79, 10.36], "Ga23": [0.41, 8.39, 1.91], "Ga24": [4.31, 2.28, 2.69], "Ga25": [1.49, 1.57, 4.85], "Ga26": [3.27, 7.55, 3.47], "Ga27": [2.95, 7.79, 0.25], "Ga28": [2.09, 5.26, 9.38], "Ga29": [6.81, 7.63, 3.38], "Ga30": [5.12, 10.07, 3.13], "Ga31": [4.14, 4.08, 7.22], "Ga32": [7.16, 9.95, 5.97], "Ga33": [2.99, 10.2, 9.19], "Ga34": [10.86, 6.23, 4.3], "Ga35": [8.72, 1.88, 9.46], "Ga36": [8.7, 7.21, 5.88], "Ga37": [10.79, 3.38, 7.6], "Ga38": [7.86, 4.56, 4.27], "Ga39": [0.92, 8.17, 8.23], "Ga40": [8.25, 9.91, 1.34], "Ga41": [9.87, 0.3, 3.76], "Ga42": [7.17, 7.0, 0.48], "O43": [4.91, 7.31, 8.68], "O44": [9.12, 5.75, 4.71], "O45": [6.49, 4.9, 9.56], "O46": [9.9, 7.72, 8.8], "O47": [5.4, 2.18, 4.23], "O48": [10.19, 9.26, 0.9], "O49": [7.25, 8.33, 9.73], "O50": [1.88, 8.6, 6.65], "O51": [7.67, 6.41, 7.15], "O52": [7.63, 8.35, 4.84], "O53": [10.49, 6.78, 2.52], "O54": [9.76, 1.83, 7.86], "O55": [1.87, 6.68, 4.57], "O56": [4.22, 7.48, 5.95], "O57": [7.63, 2.39, 0.34], "O58": [6.4, 0.94, 6.41], "O59": [3.78, 5.7, 3.22], "O60": [2.92, 0.62, 5.48], "O61": [0.81, 2.96, 5.79], "O62": [2.79, 2.83, 3.59], "O63": [4.08, 10.0, 7.77], "O64": [4.41, 2.29, 7.21], "O65": [3.24, 6.23, 10.67], "O66": [2.99, 4.82, 6.01], "O67": [8.68, 9.83, 7.24], "O68": [0.93, 4.59, 3.46], "O69": [6.25, 10.74, 9.34], "O70": [5.49, 6.38, 0.83], "O71": [2.75, 9.14, 4.31], "O72": [7.65, 3.6, 5.84], "O73": [6.44, 10.37, 1.71], "O74": [6.34, 8.75, 7.12], "O75": [7.81, 8.09, 1.88], "O76": [0.24, 10.02, 8.37], "O77": [5.3, 10.18, 4.97], "O78": [8.8, 10.69, 10.13], "O79": [8.27, 0.46, 4.75], "O80": [1.9, 0.68, 9.81], "O81": [10.39, 1.86, 10.51], "O82": [0.31, 10.75, 5.48], "O83": [5.05, 8.21, 3.03], "O84": [5.1, 2.04, 10.06], "O85": [1.62, 6.39, 7.92], "O86": [5.66, 5.04, 6.9], "O87": [9.98, 3.72, 1.88], "O88": [4.32, 9.54, 10.5], "O89": [10.46, 7.62, 5.7], "O90": [0.43, 1.56, 3.26], "O91": [6.69, 5.75, 3.37], "O92": [9.4, 4.57, 8.15], "O93": [3.77, 4.57, 8.93], "O94": [4.09, 0.6, 1.95], "O95": [7.28, 2.7, 8.48], "O96": [0.46, 5.71, 10.17], "O97": [2.0, 8.68, 9.66], "O98": [8.96, 0.56, 2.13], "O99": [8.76, 5.98, 10.94], "O100": [7.85, 2.97, 3.35], "O101": [5.19, 3.55, 1.62], "O102": [2.24, 8.05, 1.91], "O103": [1.3, 3.58, 8.66], "O104": [1.89, 3.05, 0.83], "I105": [0.0, 9.32, 3.41]}}, "gap_in_hse06_ev": 3.72, "gap_in_r2scan_ev": 2.51, "levels": [{"charges": "+1/0", "above_valence_edge_in_hse06_ev": null, "below_conduction_edge_in_hse06_ev": null, "notes_on_hse06": ["Here there is no value, as a carrier is spread over the cell at charge 0."]}, {"charges": "0/−1", "above_valence_edge_in_hse06_ev": null, "below_conduction_edge_in_hse06_ev": null, "notes_on_hse06": ["Here there is no value, as a carrier is spread over the cell at charge 0."]}, {"charges": "+1/−1", "above_valence_edge_in_hse06_ev": 3.95, "below_conduction_edge_in_hse06_ev": -0.23, "above_valence_edge_in_r2scan_ev": 3.05, "notes_on_hse06": ["Here it lies above the conduction edge, so charge −1 is at best metastable.", "Here a carrier lies mainly on the film's atoms beyond the defect's first neighbours at charge −1, in a trap that the film has anyway or that the defect made."]}], "states_in_hse06": [{"charge": "+1", "unpaired_electrons": 0, "lowest_of_the_charges_tried_at_fermi_levels": "throughout the gap", "formation_energy_in_r2scan_ev": 3.81, "correction_included_in_hse06_ev": 0.44, "bonds_of_the_added_I": "Ga at 2.57, Ga at 2.73, Ga at 2.79 Å", "unpaired_electrons_tried_in_either_method": [0], "starts": {"HSE06": 1, "r²SCAN": 7}, "largest_force_ev_per_angstrom": 0.02, "relaxed_positions_of_atoms_that_moved_over_0.15_angstrom": {"Ga1": [8.7, 9.22, 9.07], "Ga5": [1.45, 2.39, 9.8], "Ga6": [2.42, 6.67, 6.32], "Ga9": [9.86, 5.4, 0.96], "Ga11": [0.86, 3.14, 2.03], "Ga13": [4.74, 5.67, 9.6], "Ga15": [1.81, 9.92, 5.47], "Ga17": [4.41, 9.02, 6.08], "Ga18": [5.73, 6.68, 7.0], "Ga21": [9.67, 6.17, 8.91], "Ga23": [0.83, 8.07, 0.94], "Ga25": [1.46, 2.01, 4.74], "Ga27": [3.69, 7.52, 0.6], "Ga29": [7.0, 7.66, 3.41], "Ga31": [3.95, 3.93, 7.19], "Ga33": [2.95, 9.92, 9.29], "Ga34": [11.02, 6.18, 3.76], "Ga36": [8.84, 7.15, 6.0], "Ga37": [10.64, 3.45, 7.47], "Ga38": [8.08, 4.64, 4.25], "Ga39": [0.74, 8.12, 8.18], "Ga41": [9.83, 0.63, 3.84], "O44": [9.37, 5.93, 4.58], "O45": [6.35, 4.94, 9.82], "O46": [9.95, 7.95, 9.56], "O48": [10.38, 9.51, 1.11], "O51": [7.53, 6.27, 6.95], "O52": [7.79, 8.34, 4.93], "O53": [10.73, 6.68, 1.96], "O56": [4.24, 7.17, 5.91], "O59": [3.91, 5.75, 3.29], "O60": [2.75, 0.79, 5.36], "O61": [0.5, 3.3, 5.54], "O63": [4.0, 9.84, 7.79], "O64": [4.28, 2.14, 7.24], "O68": [1.13, 4.59, 3.11], "O70": [5.4, 6.64, 0.98], "O71": [3.23, 9.17, 4.51], "O74": [6.14, 8.73, 6.94], "O77": [5.48, 10.27, 4.97], "O79": [8.32, 0.61, 4.91], "O82": [0.33, 11.15, 5.54], "O83": [5.22, 8.21, 3.18], "O85": [1.78, 6.47, 8.0], "O86": [5.58, 4.79, 7.09], "O88": [4.41, 9.41, 10.5], "O89": [10.16, 7.11, 7.23], "O90": [0.46, 1.69, 3.13], "O91": [6.88, 5.77, 3.33], "O92": [9.24, 4.53, 8.14], "O93": [3.61, 4.39, 8.91], "O96": [0.28, 5.48, 9.83], "O97": [1.84, 8.54, 9.86], "O99": [8.59, 5.95, 10.72], "O102": [2.5, 8.0, 1.92], "O103": [1.32, 3.47, 8.35], "O104": [1.81, 3.15, 0.52], "I105": [-0.08, 8.86, 3.82]}}, {"charge": "0", "unpaired_electrons": 1, "carriers": "some spread over the cell", "bonds_of_the_added_I": "Ga at 2.57, Ga at 2.73, Ga at 2.79 Å", "atoms_with_most_spin": [{"atom": "Ga29", "spin": 0.03, "from_the_added_atom_angstrom": 4.0, "bonds": "O at 1.85, O at 1.88, O at 1.89, O at 1.89 Å"}], "other_minima": [{"uncorrected_energy_over_this_in_hse06_ev": 0.27, "unpaired_electrons": 1}], "unpaired_electrons_tried_in_either_method": [1], "starts": {"HSE06": 6, "r²SCAN": 19}, "largest_force_ev_per_angstrom": 0.008, "relaxed_positions_of_atoms_that_moved_over_0.15_angstrom": {"Ga1": [8.69, 9.23, 9.08], "Ga5": [1.45, 2.4, 9.8], "Ga6": [2.42, 6.67, 6.33], "Ga9": [9.85, 5.4, 0.97], "Ga11": [0.87, 3.14, 2.03], "Ga13": [4.75, 5.68, 9.62], "Ga15": [1.81, 9.93, 5.47], "Ga17": [4.41, 9.03, 6.08], "Ga18": [5.72, 6.68, 6.99], "Ga21": [9.66, 6.16, 8.93], "Ga23": [0.82, 8.07, 0.94], "Ga25": [1.46, 2.02, 4.74], "Ga27": [3.69, 7.52, 0.62], "Ga29": [7.0, 7.66, 3.42], "Ga31": [3.95, 3.93, 7.19], "Ga33": [2.95, 9.92, 9.3], "Ga34": [11.02, 6.18, 3.77], "Ga36": [8.84, 7.14, 6.03], "Ga37": [10.64, 3.46, 7.47], "Ga38": [8.08, 4.64, 4.29], "Ga39": [0.73, 8.12, 8.18], "Ga41": [9.83, 0.64, 3.84], "O44": [9.38, 5.92, 4.61], "O45": [6.36, 4.9, 9.72], "O46": [9.94, 7.96, 9.57], "O48": [10.39, 9.52, 1.11], "O51": [7.53, 6.28, 7.0], "O52": [7.8, 8.34, 4.95], "O53": [10.71, 6.69, 1.97], "O56": [4.23, 7.18, 5.91], "O59": [3.91, 5.75, 3.28], "O60": [2.75, 0.8, 5.37], "O61": [0.5, 3.31, 5.54], "O63": [4.0, 9.84, 7.79], "O64": [4.28, 2.14, 7.24], "O68": [1.14, 4.59, 3.1], "O70": [5.4, 6.6, 0.95], "O71": [3.22, 9.18, 4.51], "O74": [6.13, 8.73, 6.95], "O77": [5.49, 10.27, 4.96], "O79": [8.33, 0.62, 4.93], "O82": [0.33, 11.15, 5.54], "O83": [5.21, 8.2, 3.16], "O85": [1.78, 6.47, 8.01], "O86": [5.57, 4.79, 7.04], "O88": [4.41, 9.4, 10.5], "O89": [10.16, 7.1, 7.25], "O90": [0.48, 1.69, 3.13], "O91": [6.88, 5.77, 3.36], "O92": [9.24, 4.52, 8.16], "O93": [3.62, 4.4, 8.91], "O96": [0.28, 5.49, 9.84], "O97": [1.83, 8.54, 9.86], "O99": [8.58, 5.95, 10.72], "O102": [2.49, 8.0, 1.92], "O103": [1.32, 3.48, 8.34], "O104": [1.81, 3.16, 0.51], "I105": [-0.08, 8.86, 3.82]}}, {"charge": "−1", "unpaired_electrons": 0, "carriers": "some trapped elsewhere in the film", "formation_energy_in_r2scan_ev": 9.92, "correction_included_in_hse06_ev": -0.03, "bonds_of_the_added_I": "Ga at 2.63, Ga at 2.72, Ga at 2.91 Å", "shortest_new_or_shortened_unbridged_contacts_between_the_films_cations": ["Ga12–Ga17 at 2.43 Å"], "trapped_pairs": [{"what": "a pair of electrons", "mainly_on": [{"atom": "Ga17", "share": 0.23, "from_the_added_atom_angstrom": 5.2, "bonds": "O at 1.94, O at 1.98, O at 1.99, O at 2.23, Ga at 2.43 Å"}, {"atom": "Ga12", "share": 0.19, "from_the_added_atom_angstrom": 6.0, "bonds": "O at 1.89, O at 1.91, O at 1.93, O at 2.09, Ga at 2.43 Å"}, {"atom": "O71", "share": 0.12, "from_the_added_atom_angstrom": 3.4, "bonds": "Ga at 1.81, Ga at 1.82, Ga at 2.23 Å"}]}], "other_minima": [{"uncorrected_energy_over_this_in_hse06_ev": 0.67, "unpaired_electrons": 0}], "unpaired_electrons_tried_in_either_method": [0, 2], "starts": {"HSE06": 2, "r²SCAN": 29}, "largest_force_ev_per_angstrom": 0.033, "relaxed_positions_of_atoms_that_moved_over_0.15_angstrom": {"Ga1": [8.74, 9.27, 9.03], "Ga3": [2.68, 4.78, 4.14], "Ga4": [6.17, 3.31, 10.74], "Ga5": [1.4, 2.44, 9.8], "Ga9": [9.85, 5.41, 0.96], "Ga11": [0.91, 3.23, 2.03], "Ga12": [4.53, 0.93, 5.76], "Ga13": [4.74, 5.63, 9.56], "Ga14": [5.38, 5.32, 2.32], "Ga15": [1.89, 10.03, 5.48], "Ga16": [7.4, 4.34, 7.46], "Ga17": [4.39, 9.26, 6.2], "Ga18": [5.73, 6.76, 6.99], "Ga20": [9.9, 11.14, 7.06], "Ga21": [9.68, 6.18, 8.89], "Ga23": [0.81, 8.1, 0.99], "Ga24": [4.39, 2.27, 2.91], "Ga25": [1.44, 2.12, 4.73], "Ga26": [3.38, 7.68, 3.63], "Ga27": [3.72, 7.5, 0.67], "Ga29": [7.04, 7.63, 3.45], "Ga30": [5.6, 10.17, 3.14], "Ga31": [3.98, 3.89, 7.15], "Ga33": [2.96, 9.94, 9.54], "Ga34": [11.0, 6.25, 3.78], "Ga36": [8.87, 7.01, 6.03], "Ga37": [10.63, 3.47, 7.45], "Ga38": [8.06, 4.54, 4.23], "Ga39": [0.76, 8.2, 8.16], "Ga40": [8.46, 9.93, 1.42], "Ga41": [9.91, 0.73, 3.87], "O43": [5.04, 7.2, 8.69], "O44": [9.38, 5.81, 4.6], "O45": [6.3, 4.93, 10.03], "O46": [9.96, 7.96, 9.51], "O47": [5.28, 2.16, 4.51], "O48": [10.37, 9.55, 1.07], "O51": [7.54, 6.25, 7.04], "O52": [7.79, 8.15, 5.03], "O53": [10.68, 6.7, 1.96], "O59": [3.96, 5.86, 3.32], "O60": [2.67, 0.98, 5.42], "O61": [0.44, 3.39, 5.51], "O62": [2.83, 2.99, 3.55], "O63": [3.97, 9.7, 8.09], "O64": [4.35, 2.12, 7.26], "O68": [1.16, 4.7, 3.07], "O70": [5.43, 6.72, 1.08], "O71": [3.14, 9.31, 4.36], "O73": [6.62, 10.28, 1.53], "O74": [6.14, 8.74, 6.98], "O75": [7.96, 8.08, 1.87], "O76": [0.13, 10.1, 8.24], "O77": [6.84, 10.64, 4.35], "O79": [8.77, 1.01, 5.25], "O82": [0.41, 11.14, 5.48], "O83": [5.31, 8.34, 3.34], "O85": [1.83, 6.55, 8.03], "O86": [5.56, 4.86, 7.17], "O87": [9.87, 3.82, 1.87], "O88": [4.42, 9.44, 10.7], "O89": [10.22, 7.04, 7.22], "O90": [0.52, 1.76, 3.08], "O91": [6.91, 5.75, 3.32], "O92": [9.23, 4.53, 8.13], "O93": [3.59, 4.38, 8.87], "O94": [4.39, 0.63, 2.08], "O96": [0.28, 5.48, 9.82], "O97": [1.79, 8.57, 9.93], "O98": [8.98, 0.66, 2.26], "O99": [8.59, 5.99, 10.7], "O101": [5.22, 3.57, 1.83], "O102": [2.47, 7.95, 1.94], "O103": [1.31, 3.49, 8.32], "O104": [1.78, 3.25, 0.46], "I105": [-0.2, 8.84, 3.83]}}]}